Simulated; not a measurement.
{"formula": "UBC", "space_group": "Cmcm", "property": "relaxed structure and formation energy", "method": {"name": "r²SCAN", "program": "dft", "known_error": "On compounds of Pa to Cm in our tests, with or without rVV10, it missed over 50 measured formation enthalpies by 0.07 to 0.08 eV per atom and 147 volumes by 2.2% on average."}, "notes": ["A learned potential took the relaxation's first steps, and DFT finished it. No distortion of lower symmetry was looked for, except any that an order of spins or orbitals brings, so the crystal may be unstable against one.", "The values with spin–orbit coupling rest on a further run, with no atom moved and the spins started along c. All the others leave it out. With Pa to Cm we haven't tested the coupling's effect on the formation energy against measurement, and it can differ much between functionals and between programs.", "The hull is built from a list of measured and predicted phases of these elements, in the same method. Most of those were relaxed by a learned potential and then loosely by DFT, which in a few left the potential's cell as it was.", "In our tests the cohesive energies of Th to Cm missed by up to 1 eV per atom.", "The states at the Fermi level are averaged over about 0.1 eV.", "A partly filled 5f shell has several states in r²SCAN, and a calculation can end in one that is up to 0.1 eV per atom above the lowest, with another gap and another ranking of the magnetic orders. In our tests, r²SCAN's volumes for metals with moments on uranium ran from 4% too small to 7% too large. In our tests against measurement, r²SCAN bound uranium's carbides too weakly, by 0.05 to 0.3 eV per atom, and most where they have least carbon.", "The moments on uranium are the spins alone, without the orbital moment, which opposes the spin and is usually as large or larger. The real moments on uranium, and their order, may be quite different, and in many such metals they vanish.", "Uranium has no stable isotope, so this crystal is radioactive.", "DFT can miss strong correlation in the 5f bands of uranium, so the real states at the Fermi level may be quite different.", "r²SCAN can give a metal moments that are too large, or that the real one lacks, and can choose the wrong order."], "structure": {"cell": {"a": 3.658, "b": 12.001, "c": 3.321}, "sites": [["U", "4c", 0, 0.1385, 0.25], ["B", "4c", 0, 0.4649, 0.25], ["C", "4c", 0, 0.3342, 0.25]], "relaxed_in": "r²SCAN", "before_relaxation": {"source": "a calculated one from the Materials Project", "space_group": "Cmcm", "cell": {"a": 3.65, "b": 11.996, "c": 3.312}, "sites": [["U", "4c", 0, 0.1383, 0.25], ["B", "4c", 0, 0.465, 0.25], ["C", "4c", 0, 0.3338, 0.25]]}}, "values": {"formation_energy_eV_per_atom": -0.523, "energy_above_hull_meV_per_atom": 0, "cohesive_energy_eV_per_atom": 6.95, "band_gap_eV": 0.0, "states_at_fermi_level_per_eV_per_atom": 0.73, "unenhanced_sommerfeld_coefficient_mJ_per_K2_per_mol_of_atoms": 1.72, "density_g_per_cm3": 11.88, "volume_Å3_per_atom": 12.15, "magnetic_order": "antiferromagnetic", "kind_of_order_is_decided_in_this_method": true, "net_moment_μB_per_formula_unit": 0.0, "formation_energy_with_spin_orbit_eV_per_atom": -0.575, "band_gap_with_spin_orbit_eV": 0.0, "states_at_fermi_level_with_spin_orbit_per_eV_per_atom": 0.86, "dimensions_of_bonding": 3, "is_polar": false, "nearest_neighbours_Å": {"B–C": 1.57, "U–C": 2.35}, "neighbours": {"U": "5 C (1 at 2.35 and 4 at 2.49 Å), 6 B (4 at 2.76 and 2 at 2.77 Å) and 10 U at 3.32 to 3.72 Å", "B": "1 C at 1.57 Å, 2 B at 1.86 Å and 6 U (4 at 2.76 and 2 at 2.77 Å)", "C": "1 B at 1.57 Å and 5 U (1 at 2.35 and 4 at 2.49 Å)"}, "lowest_mixture_of_other_formulas": [{"formula": "U3B2C4", "space_group": "Immm", "share_of_atoms": 0.75, "formation_energy_eV_per_atom": -0.443, "structure_is_by_analogy": true}, {"formula": "UB2", "space_group": "P6/mmm", "share_of_atoms": 0.25, "formation_energy_eV_per_atom": -0.597, "structure_is_from": "the Materials Project"}], "energy_above_that_mixture_meV_per_atom": -42}, "measured": ["Measurements find no magnetic order, down to 4.2 K, by magnetic susceptibility (from a paper on the web site osti.gov)."], "notes_on_the_results": {"notes": ["Through its 5 C, U shares edges with 8 U, and corners with 4 U (U–C–U 165°). That count leaves out B.", "The formation energy is relative to α-U, α-rhombohedral B and graphite.", "Another structure of this formula, one built by analogy with a form of ThBC, in space group I4_1/amd, lies 25 meV per atom above the crystal.", "The relaxed crystal is itself among the listed phases, one from the Materials Project, and the Materials Project or the COD lists a sample in its space group."]}, "run_times": {"relaxation_and_ground_state": ["r²SCAN single point, 7 runs: from 12 s (6 atoms, 576 k-points, light settings) to 1.7 min (6 atoms, 1,188 k-points, spin-polarised) on 4 vCPUs (AMD EPYC), summing to 7.1 min.", "r²SCAN single point, 12 runs (12 atoms, spin-polarised): from 20 s (288 k-points, light settings) to 1.7 min (640 k-points) on 16 vCPUs (AMD EPYC), summing to 9.3 min.", "r²SCAN relaxation, 7 runs (spin-polarised): from 61 s (12 atoms, 240 k-points, 8 steps) to 1.8 min (12 atoms, 240 k-points, 7 steps) on 16 vCPUs (AMD EPYC), summing to 10 min.", "r²SCAN single point with band energies (12 atoms, 640 k-points, bands at 421 k-points, spin-polarised): 64 s on 16 vCPUs (AMD EPYC).", "r²SCAN single point with density of states (12 atoms, 120 k-points, 960-point k-mesh for the density of states, spin-polarised): 28 s on 16 vCPUs (AMD EPYC).", "r²SCAN+SOC single point with density of states (12 atoms, 120 k-points, 960-point k-mesh for the density of states): 2.8 min on 16 vCPUs (AMD EPYC).", "Together these used 6.8 vCPU-hours."]}}